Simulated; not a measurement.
{"formula": "WCrAl2", "space_group": "F-43m", "property": "band gap", "method": {"name": "HSE06, without phonons or spin–orbit coupling, but for the values that name the coupling", "program": "dft", "known_error": "In our tests HSE06 closed several narrow gaps, of up to 0.3 eV, and an optical one of 0.75 eV. A zero can also be false where the real crystal has a lower symmetry."}, "notes": ["The remaining notes are on the crystal's structure and ground state.", "r²SCAN puts the magnetic metals Cr, Fe and Co too low in energy beside many of their compounds, so one that has been made can seem unstable, most of all where that element is among its competing phases."], "caution": "The crystal's structure or ground state is in some doubt; see the notes after the results.", "structure": {"cell": {"a": 6.034}, "sites": [["W", "4a", 0, 0, 0], ["Cr", "4c", 0.25, 0.25, 0.25], ["Al", "4b", 0.5, 0.5, 0.5], ["Al", "4d", 0.75, 0.75, 0.75]], "relaxed_in": "r²SCAN", "starting_structure": "a calculated one from the Open Quantum Materials Database"}, "values": {"band_gap_eV": 0.0, "band_gap_with_spin_orbit_eV": 0.0}, "ground_state": {"method": "r²SCAN", "program": "dft", "energy_above_hull_meV_per_atom": 171, "band_gap_eV": 0.0, "band_gap_with_spin_orbit_eV": 0.0, "magnetic_order": "none"}, "notes_on_the_results": {"notes": ["The valence and conduction bands overlap, by at least 0.04 eV.", "When HSE06 is made self-consistent with spin–orbit coupling, any gap is still under 0.05 eV.", "The remaining notes are on the crystal's structure and ground state.", "The ground state's bands, in r²SCAN, touch or overlap only slightly, and that functional can close a real gap."]}, "run_times": {"this_property": ["HSE06 single point with band energies (4 atoms, 7×7×7 k-mesh, bands at 6 k-points): 8 s on 16 vCPUs (AMD EPYC).", "HSE06+SOC single point with band energies (4 atoms, 7×7×7 k-mesh, bands at 3 k-points): 79 s on 16 vCPUs (AMD EPYC).", "Together these used 23 vCPU-minutes."]}}